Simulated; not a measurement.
{"formula": "La(SeO3)F", "space_group": "P2_1/c", "property": "relaxed structure and formation energy", "method": {"name": "r²SCAN", "program": "dft", "known_error": "On oxides and halides in our tests, it missed measured formation enthalpies by 0.07 eV per atom and volumes by 1% on average. Its competing phases and elements may have used any of our builds. Put on one zero, their energies agreed within 0.13 meV per atom in nine of ten, but about one magnetic run in fifty ended in another state."}, "notes": ["A learned potential took the relaxation's first steps, and DFT finished it. No distortion of lower symmetry was looked for, except any that an order of spins or orbitals brings, so the crystal may be unstable against one.", "The hull is built from a list of measured and predicted phases of these elements, in the same method. Most of those were relaxed by a learned potential and then loosely by DFT, which in a few left the potential's cell as it was.", "A label such as La1 counts that element's sites, in the structure's order.", "The formation energy is relative to double hcp La, trigonal Se, O₂ molecules and F₂ molecules.", "The relaxed crystal is itself among the listed phases, one from the Materials Project.", "The gap in r²SCAN is typically 20 to 30% too narrow, by our tests."], "structure": {"cell": {"a": 18.162, "b": 7.155, "c": 8.483, "beta": 96.87}, "sites": [["La", "4e", 0.046, 0.1736, 0.2004], ["La", "4e", 0.1535, 0.6689, 0.1188], ["La", "4e", 0.4506, 0.6804, 0.1865], ["Se", "4e", 0.196, 0.1744, 0.9765], ["Se", "4e", 0.3024, 0.5962, 0.9082], ["Se", "4e", 0.4004, 0.1792, 0.0212], ["O", "4e", 0.1358, 0.141, 0.4736], ["O", "4e", 0.1532, 0.0184, 0.0892], ["O", "4e", 0.1691, 0.1106, 0.7879], ["O", "4e", 0.2298, 0.7466, 0.8769], ["O", "4e", 0.3026, 0.5696, 0.1068], ["O", "4e", 0.3791, 0.735, 0.9124], ["O", "4e", 0.4225, 0.034, 0.1789], ["O", "4e", 0.4401, 0.0879, 0.8688], ["O", "4e", 0.4665, 0.1493, 0.5649], ["F", "4e", 0.0028, 0.648, 0.5818], ["F", "4e", 0.0361, 0.5051, 0.1506], ["F", "4e", 0.0848, 0.7101, 0.8465]], "relaxed_in": "r²SCAN", "before_relaxation": {"source": "a calculated one from the Materials Project", "space_group": "P2_1/c", "cell": {"a": 18.131, "b": 7.139, "c": 8.475, "beta": 96.9}, "sites": [["La", "4e", 0.0462, 0.1711, 0.2018], ["La", "4e", 0.1535, 0.6687, 0.1178], ["La", "4e", 0.4507, 0.6799, 0.1863], ["Se", "4e", 0.1967, 0.1744, 0.9759], ["Se", "4e", 0.3026, 0.5959, 0.9068], ["Se", "4e", 0.3997, 0.1798, 0.0207], ["O", "4e", 0.1366, 0.1391, 0.4719], ["O", "4e", 0.1528, 0.0179, 0.0877], ["O", "4e", 0.1697, 0.1115, 0.786], ["O", "4e", 0.2297, 0.7475, 0.8756], ["O", "4e", 0.3027, 0.5695, 0.1065], ["O", "4e", 0.3796, 0.7354, 0.9119], ["O", "4e", 0.4223, 0.033, 0.1785], ["O", "4e", 0.4394, 0.0887, 0.8671], ["O", "4e", 0.4665, 0.1486, 0.5644], ["F", "4e", 0.0022, 0.6494, 0.5803], ["F", "4e", 0.0366, 0.5032, 0.1507], ["F", "4e", 0.0846, 0.7087, 0.8445]]}}, "values": {"formation_energy_eV_per_atom": -2.591, "energy_above_hull_meV_per_atom": 4, "cohesive_energy_eV_per_atom": 5.23, "band_gap_eV": 4.32, "gap_is_direct": false, "least_direct_gap_eV": 4.39, "density_g_per_cm3": 5.19, "volume_Å3_per_atom": 15.2, "magnetic_order": "none", "dimensions_of_bonding": 3, "is_polar": false, "nearest_neighbours_Å": {"Se–O": 1.68, "La–F": 2.39, "La–O": 2.46}, "neighbours": {"La1": "7 F (6 at 2.39 to 2.60 and 1 at 3.06 Å) and 4 O at 2.52 to 2.98 Å", "La2": "6 O at 2.46 to 2.81 Å and 4 F (3 at 2.48 to 2.57 and 1 at 3.02 Å)", "La3": "10 O at 2.49 to 2.81 Å", "Se1, Se2 and Se3": "3 O at 1.68 to 1.73 Å [SeO₃ trigonal pyramid]", "O1 and O9": "1 Se at 1.71 to 1.73 Å and 3 La at 2.54 to 2.98 Å", "O2, O3, O4, O6, O7 and O8": "1 Se at 1.68 to 1.72 Å and 2 La at 2.46 to 2.74 Å", "O5": "1 Se at 1.70 Å and 2 La at 2.81 Å", "F1 and F3": "4 La (3 at 2.46 to 2.60 and 1 at 3.02 to 3.06 Å)", "F2": "3 La (1 at 2.39, 1 at 2.41 and 1 at 2.48 Å)"}, "lowest_mixture_of_other_formulas": [{"formula": "La3(SeO3)4F", "space_group": "P6_3mc", "share_of_atoms": 0.833, "formation_energy_eV_per_atom": -2.213, "structure_is_by_analogy": true}, {"formula": "LaF3", "space_group": "P-3c1", "share_of_atoms": 0.167, "formation_energy_eV_per_atom": -4.508, "structure_is_from": "the Materials Project"}], "energy_above_that_mixture_meV_per_atom": 4}, "notes_on_the_results": {"notes": ["Through its 4 O and 7 F, La1 shares faces with 5 La, and edges with 5 La and 2 Se. Through its 6 O and 4 F, La2 shares faces with 3 La, edges with 4 La and 1 Se, and corners with 1 La and 4 Se. Through its 10 O, La3 shares faces with 2 La, edges with 3 La and 3 Se, and corners with 1 La and 4 Se. Through their 3 O, Se1 and Se3 each share edges with 2 La, and corners with 3 La. Through its 3 O, Se2 shares edges with 2 La, and corners with 2 La.", "Learned potentials relaxed some other structures of this formula and put them higher, and DFT didn't calculate them, so one may still be lower. Of those with another symmetry than this one, the nearest are in space groups P-1 and P2_1/m, and are estimated to lie about 55 and 55 meV per atom higher.", "No moments survive from a start with parallel spins.", "The band gap is indirect, from Γ to the zone-boundary point k = (0.5, 0.5, −0.5). The least direct gap lies at a point near k = (0.17, 0.37, 0). Here k is in the reciprocal axes of the conventional cell."]}, "run_times": {"relaxation_and_ground_state": ["The learned potential PET-MAD, first guess at the structure, which DFT may not use (72 atoms): 18 s on 4 vCPUs (AMD EPYC).", "r²SCAN single point, 2 runs (72 atoms): 21 s (8 k-points, spin-polarised) and 28 s (40 k-points) on 16 vCPUs (AMD EPYC).", "r²SCAN relaxation (72 atoms, 8 k-points, 6 steps): 31 s on 16 vCPUs (AMD EPYC).", "r²SCAN single point with band energies, 3 runs (72 atoms, 8 k-points): from 35 s (bands at 17 k-points) to 64 s (bands at 55 k-points) on 16 vCPUs (AMD EPYC), summing to 2.5 min.", "Together these used 63 vCPU-minutes."]}}